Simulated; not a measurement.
{"formula": "Bi4Cu4S9", "space_group": "Pnma", "property": "relaxed structure and formation energy", "method": {"name": "r²SCAN", "program": "dft", "known_error": "On compounds other than oxides and halides in our tests, it missed measured formation enthalpies by 0.06 eV per atom and volumes by 1.6% on average. Its competing phases and elements may have used any of our builds. Put on one zero, their energies agreed within 0.13 meV per atom in nine of ten, but about one magnetic run in fifty ended in another state."}, "notes": ["The values with spin–orbit coupling rest on a further run, with no atom moved. All the others leave it out. In our tests on four compounds of Pb, formation energies lay 0.12 eV per atom below measured enthalpies on average without the coupling, and 0.03 below with it.", "The hull is built from a list of measured and predicted phases of these elements, in the same method. Most of those were relaxed by a learned potential and then loosely by DFT, which in a few left the potential's cell as it was.", "In our tests the cohesive energies of 22 transition metals missed by 0.4 eV per atom on average, and a compound carries its elements' errors in proportion.", "Without spin–orbit coupling, which lowers free atoms of Tl, Pb, Bi and Po, the cohesive energy is too high.", "A label such as Bi1 counts that element's sites, in the structure's order.", "The formation energy is relative to rhombohedral Bi, fcc Cu and orthorhombic S₈.", "Its band edges weren't searched for again with spin–orbit coupling, so its gap with that may be too wide. Its two gaps alone don't show whether spin–orbit coupling has inverted the bands.", "r²SCAN puts Cu's and Ag's filled d levels too high, so such a compound's gap is typically 0.6 to 1.1 eV too narrow, and can close.", "With spin–orbit coupling a gap in r²SCAN is usually too narrow, unless the bands are inverted, so it needn't be nearer the real one than the gap without."], "caution": "Some of these results are doubtful; see the notes after them.", "values": {"formation_energy_eV_per_atom": -0.347, "energy_above_hull_meV_per_atom": 17, "cohesive_energy_eV_per_atom": 3.36, "band_gap_eV": 0.94, "gap_is_direct": true, "least_direct_gap_eV": 0.94, "density_g_per_cm3": 6.3, "volume_Å3_per_atom": 21.38, "magnetic_order": "none", "formation_energy_with_spin_orbit_eV_per_atom": -0.282, "band_gap_with_spin_orbit_eV": 0.46, "least_direct_gap_with_spin_orbit_eV": 0.46, "dimensions_of_bonding": 3, "is_polar": false, "nearest_neighbours_Å": {"S–S": 2.14, "Cu–S": 2.22, "Bi–S": 2.58}, "neighbours": {"Bi1": "6 S at 2.70 to 3.01 Å [BiS₆ octahedron, uneven bonds, angles 81 to 97°]", "Bi2": "5 S (1 at 2.58, 2 at 2.71 and 2 at 3.09 Å) [2 more S at 3.68 Å]", "Bi3": "5 S (1 at 2.63, 2 at 2.76 and 2 at 2.89 Å) [BiS₅ square pyramid; 2 more S at 3.46 Å]", "Bi4": "7 S at 2.66 to 3.16 Å", "Cu1 and Cu2": "4 S at 2.25 to 2.47 Å and 2 Cu at 2.76 to 2.90 Å [CuS₄ tetrahedron, angles 94 to 127°]", "Cu3": "4 S (1 at 2.28, 1 at 2.30 and 2 at 2.35 Å) [CuS₄ tetrahedron, angles 107 to 113°]", "Cu4": "4 S (1 at 2.22, 2 at 2.23 and 1 at 3.10 Å) and 2 Cu at 2.76 Å [CuS₄, with angles of 85, 114, 124 and 130°; 4 more S at 3.69 to 3.76 Å]", "S1": "3 Cu (2 at 2.34 and 1 at 2.47 Å) and 3 Bi (1 at 2.78 and 2 at 2.99 Å)", "S2": "3 Bi (2 at 2.70 and 1 at 2.86 Å)", "S3": "1 Cu at 2.27 Å and 4 Bi (2 at 2.76 and 2 at 3.16 Å)", "S4": "1 Cu at 2.25 Å and 3 Bi (1 at 2.58 and 2 at 2.89 Å)", "S5": "1 S at 2.14 Å, 1 Cu at 2.30 Å (S–S–Cu 113°) and 2 Bi at 2.82 Å", "S6": "1 S at 2.14 Å and 3 Cu (2 at 2.23 and 1 at 2.32 Å)", "S7": "2 Cu at 2.22 and 2.28 Å (110° apart) and 2 Bi at 2.71 Å", "S8": "2 Cu at 2.35 Å (113° apart) and 3 Bi (1 at 2.63 and 2 at 3.09 Å)", "S9": "3 Cu (2 at 2.41 and 1 at 3.10 Å) and 3 Bi (1 at 2.66 and 2 at 3.01 Å)"}, "shortest_distances_of_other_pairs_Å": {"Bi–Cu": 3.38, "Bi–Bi": 3.92}, "lowest_mixture_of_other_formulas": [{"formula": "Bi2S3", "space_group": "Pnma", "share_of_atoms": 0.588, "formation_energy_eV_per_atom": -0.427, "structure_is_from": "the Materials Project"}, {"formula": "Cu3S2", "space_group": "P-42_1m", "share_of_atoms": 0.294, "formation_energy_eV_per_atom": -0.267, "structure_is_by_analogy": true}, {"formula": "CuS", "space_group": "R-3m", "share_of_atoms": 0.118, "formation_energy_eV_per_atom": -0.293, "structure_is_from": "our own calculations"}], "energy_above_that_mixture_meV_per_atom": 17}, "measured": ["Measured at an unlisted temperature: a = 32.050 Å, b = 3.951 Å and c = 11.589 Å (Takéuchi and Ozawa, Zeitschrift für Kristallographie 141, 217, 1975; COD 9008248). The relaxed volume is 0.9% smaller. In the measured cell, the relaxed fractional coordinates put every atom within 0.30 Å of its measured place.", "Measured: density 6.238 g/cm³ (single crystal, X-ray density, X-ray diffraction).", "Measured: volume 21.58 Å³/atom (diffraction)."], "structure": {"cell": {"a": 31.896, "b": 3.924, "c": 11.616}, "sites": [["Bi", "4c", 0.0275, 0.25, 0.1302], ["Bi", "4c", 0.2205, 0.25, 0.8524], ["Bi", "4c", 0.3918, 0.25, 0.2644], ["Bi", "4c", 0.4097, 0.25, 0.896], ["Cu", "4c", 0.0153, 0.25, 0.5816], ["Cu", "4c", 0.1362, 0.25, 0.1122], ["Cu", "4c", 0.1947, 0.25, 0.5657], ["Cu", "4c", 0.3053, 0.25, 0.6575], ["S", "4c", 0.0203, 0.25, 0.3691], ["S", "4c", 0.0303, 0.25, 0.8842], ["S", "4c", 0.0857, 0.25, 0.6089], ["S", "4c", 0.1435, 0.25, 0.9195], ["S", "4c", 0.154, 0.25, 0.4027], ["S", "4c", 0.1899, 0.25, 0.2473], ["S", "4c", 0.2628, 0.25, 0.5068], ["S", "4c", 0.3165, 0.25, 0.1733], ["S", "4c", 0.4023, 0.25, 0.6683]], "relaxed_in": "r²SCAN", "before_relaxation": {"source": "a measured one from the Crystallography Open Database", "space_group": "Pnma", "cell": {"a": 32.05, "b": 3.951, "c": 11.589}, "sites": [["Bi", "4c", 0.0277, 0.25, 0.133], ["Bi", "4c", 0.2213, 0.25, 0.861], ["Bi", "4c", 0.3907, 0.25, 0.2671], ["Bi", "4c", 0.4097, 0.25, 0.9005], ["Cu", "4c", 0.0173, 0.25, 0.6064], ["Cu", "4c", 0.1359, 0.25, 0.1168], ["Cu", "4c", 0.1958, 0.25, 0.5753], ["Cu", "4c", 0.3089, 0.25, 0.6637], ["S", "4c", 0.0205, 0.25, 0.3673], ["S", "4c", 0.0292, 0.25, 0.8805], ["S", "4c", 0.0875, 0.25, 0.6118], ["S", "4c", 0.1436, 0.25, 0.9253], ["S", "4c", 0.1543, 0.25, 0.4074], ["S", "4c", 0.1909, 0.25, 0.2576], ["S", "4c", 0.2649, 0.25, 0.5149], ["S", "4c", 0.3143, 0.25, 0.1842], ["S", "4c", 0.4013, 0.25, 0.6746]]}}, "notes_on_the_results": {"notes": ["DFT reaches this structure both by itself and after a learned potential has taken the relaxation's first steps. No distortion of lower symmetry was looked for, except any that an order of spins or orbitals brings, so the crystal may be unstable against one.", "Through its 5 to 7 S, each Bi shares faces with 0 to 2 Bi, edges with 3 to 6 Bi and 0 to 3 Cu, and corners with 0 to 2 Bi and 6 to 7 Cu. Through its 4 S, each Cu shares edges with 0 to 3 Bi and 0 to 2 Cu, and corners with 5 to 8 Bi and 2 to 3 Cu (Cu–S–Cu 109 to 124°).", "The CuS in the mixture lies 8 meV per atom below a measured form, which is in space group P6_3/mmc (COD 9009723).", "Learned potentials relaxed some other structures of this formula and put them higher, and DFT didn't calculate them, so one may still be lower.", "The relaxed crystal is itself among the listed phases, one from the Materials Project, and the Materials Project or the COD lists a sample in its space group.", "No moments survive from a start with parallel spins.", "The band gap is direct, at Γ."]}, "run_times": {"relaxation_and_ground_state": ["The learned potential PET-MAD, first guess at the structure, which DFT may not use (68 atoms): 17 s on 4 vCPUs (AMD EPYC).", "r²SCAN single point, 6 runs (68 atoms): from 22 s (21 k-points) to 67 s (64 k-points) on 16 vCPUs (AMD EPYC), summing to 4.2 min.", "r²SCAN relaxation, 2 runs (68 atoms): 30 s (10 k-points, 8 steps) and 68 s (16 k-points, 9 steps) on 16 vCPUs (AMD EPYC).", "r²SCAN single point with band energies, 3 runs (68 atoms, 20 k-points): from 31 s (bands at 7 k-points) to 83 s (bands at 51 k-points) on 16 vCPUs (AMD EPYC), summing to 2.9 min.", "r²SCAN+SOC single point with band energies (68 atoms, 21 k-points, bands at 14 k-points): 3.4 min on 16 vCPUs (AMD EPYC).", "Together these used 3.3 vCPU-hours."]}}